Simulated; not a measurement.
{"formula": "GaTe", "space_group": "Fm-3m", "property": "surface energy and work function", "of": {"face": "(1 0 0)", "termination": "GaTe, with GaTe at 2.93 Å beneath it as cut"}, "method": {"name": "r²SCAN on a slab", "program": "dft", "known_error": "In our r²SCAN tests, work functions were 0.2 eV too low on average and up to 0.7 (37 faces of 16 crystals), and five elements' mean surface energies within 21% of measurement; compounds' are untested."}, "notes": ["The surface stress is rough: in our test on one face of a metal, it went from 0.8 to 1.9 N/m with the mesh and the thickness.", "The cut breaks 11.7 Ga–Te (2.93 Å) bonds per nm², for the two new faces together.", "The slab is bare and stoichiometric. A learned potential (PET-OMat) chose its cut and starting positions, from which r²SCAN relaxed it. A reconstruction may have been missed, and no other thickness was tried.", "The values leave out spin–orbit coupling."], "caution": "Some of these results are doubtful; see the notes after them.", "values": {"surface_energy_J_per_m2": 0.23, "work_function_eV": 4.69, "tensile_surface_stress_averaged_over_directions_N_per_m": 2.3, "outer_atoms_move_out_from_slab_middle_A": {"Ga": -0.02, "Te": 0.35}}, "structure": {"cell": {"a": 5.859}, "sites": [["Ga", "4a", 0, 0, 0], ["Te", "4b", 0.5, 0.5, 0.5]], "relaxed_in": "r²SCAN", "starting_structure": "a calculated one from the Materials Cloud three-dimensional crystals database, as copied in the data set Massive Atomic Diversity", "slab": {"atoms": 10, "thickness_A": 14.6, "surface_cell": {"a": 4.14, "b": 4.14, "gamma": 90.0}}}, "ground_state": {"method": "r²SCAN", "program": "dft", "energy_above_hull_meV_per_atom": 229, "magnetic_order": "none"}, "notes_on_the_results": {"notes": ["The atoms of so soft a crystal can stay where the learned potential left them, with forces under the limit, so the outer atoms' moves are unsure.", "The remaining notes are on the crystal's structure and ground state.", "The crystal lies 229 meV per atom above another structure of this formula, a measured one (COD 2107252) in space group C2/m."]}, "run_times": {"this_property": ["The learned potential PET-OMat, first guess at the structure, which DFT may not use (2 atoms): 9 s on 4 vCPUs (AMD EPYC).", "The learned potential PET-OMat, screening and relaxations of candidate slabs, 3 runs (at most 112 atoms): from 16 s (1 face) to 2.6 min (7 faces) on 16 vCPUs, summing to 3.5 min.", "r²SCAN relaxation in a fixed cell, 4 runs (cell with vacuum, 5 steps): from 9 s (10 atoms, 81 k-points) to 46 s (32 atoms, 36 k-points) on 16 vCPUs (AMD EPYC), summing to 1.9 min.", "r²SCAN single point, 3 runs (cell with vacuum): from 19 s (10 atoms, 196 k-points) to 48 s (32 atoms, 70 k-points) on 16 vCPUs (AMD EPYC), summing to 1.8 min.", "r²SCAN single point, 5 runs: from 19 s (2 atoms, 3,920 k-points) to 62 s (4 atoms, 2,240 k-points) on 4 vCPUs (AMD EPYC), summing to 2.6 min.", "Together these used 2.1 vCPU-hours.", "These runs were for 4 cuts of its faces together."]}}